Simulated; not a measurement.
{"formula": "Ta3N5", "space_group": "Cmcm", "property": "relaxed structure and ground state", "method": {"name": "LDA", "program": "dft", "in_general": "The crystal is relaxed with density functional theory in a plane-wave PAW code, using LDA, the local density approximation, with spin. DFT starts from a learned potential's guess (PET-MAD or PET-OMat) where that lies near the starting structure, and from the starting structure too where the guess goes far. A few collinear magnetic orders are tried wherever a moment survives, and the relaxation keeps the starting symmetry unless such an order lowers it. All this is at 0 K, for perfectly ordered crystals, without zero-point energy, spin–orbit coupling, a Hubbard U or long-range dispersion forces.", "caveats": ["Its PAW files were made for PBE, and in tests two programs' LDA formation energies typically differed by 0.01 eV per atom, and by 0.02 in oxides."]}, "values": {"volume_Å3_per_atom": 12.44, "density_g_per_cm3": 10.23, "formation_energy_eV_per_atom": -1.346, "band_gap_eV": 1.1, "least_direct_gap_eV": 1.38, "magnetic_order": "none"}, "structure": {"cell": {"a": 3.852, "b": 10.156, "c": 10.173}, "sites": [["Ta", "4c", 0, 0.199, 0.25], ["Ta", "8f", 0, 0.1337, 0.5595], ["N", "4c", 0, 0.7647, 0.25], ["N", "8f", 0, 0.0471, 0.12], ["N", "8f", 0, 0.3084, 0.0732]], "relaxed_in": "LDA", "starting_structure": "a measured one from the Crystallography Open Database", "before_relaxation": {"space_group": "Cmcm", "cell": {"a": 3.886, "b": 10.212, "c": 10.262}, "sites": [["Ta", "4c", 0, 0.1971, 0.25], ["Ta", "8f", 0, 0.1346, 0.5591], ["N", "4c", 0, 0.7632, 0.25], ["N", "8f", 0, 0.047, 0.1195], ["N", "8f", 0, 0.3086, 0.0738]]}}, "measured": ["Measured at 16 K: a = 3.886 Å, b = 10.212 Å and c = 10.262 Å (Acta Crystallographica C 47, 2291, 1991; COD 1005006). The relaxed volume is 2.3% smaller. In the measured cell, the relaxed fractional coordinates put every atom within 0.02 Å of its measured place."], "notes_on_the_results": {"notes": ["Relaxed Ta₃N₅: space group Cmcm, 16 atoms in the primitive cell, 12.44 Å³ per atom, 10.23 g/cm³", "Neighbours: Ta1 has 6 N (2 at 2.03, 2 at 2.04 and 2 at 2.11 Å) and 6 Ta at 3.22 Å. Ta2 has 6 N at 1.94 to 2.23 Å and 6 Ta (1 at 2.97, 3 at 3.22 and 2 at 3.28 Å). N1 has 4 Ta (2 at 2.04 and 2 at 2.20 Å). N2 has 3 Ta (1 at 1.94 and 2 at 2.03 Å). N3 has 4 Ta (2 at 2.02, 1 at 2.11 and 1 at 2.23 Å).", "Formation energy: −1.346 eV per atom, from bcc Ta (space group Im-3m) and N₂ molecules.", "Magnetism: no moments survive from a start with parallel spins.", "Band gap (LDA): 1.10 eV, indirect, from a point near k = (0.28, 0, 0) to the zone-boundary point k = (0, 1, 0). The least direct gap is 1.38 eV, at a point near k = (0, 0.5, 0). Here k is in the reciprocal axes of the conventional cell."]}, "run_times": {"this_calculation": ["LDA single point, 2 runs (16 atoms): 9 s (48 k-points, spin-polarised) and 12 s (180 k-points) on 4 vCPUs (Intel Xeon).", "LDA relaxation (16 atoms, 48 k-points, 7 steps): 11 s on 4 vCPUs (Intel Xeon).", "LDA single point with band energies, 3 runs (16 atoms, 48 k-points): from 7 s (bands at 10 k-points) to 14 s (bands at 24 k-points) on 4 vCPUs (Intel Xeon), summing to 35 s.", "Together these used 4.5 vCPU-minutes."]}}